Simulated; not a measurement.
{"formula": "SrCu2As2", "space_group": "P4/nmm", "property": "relaxed structure and formation energy", "method": {"name": "r²SCAN", "program": "dft", "known_error": "On compounds other than oxides and halides in our tests, it missed measured formation enthalpies by 0.06 eV per atom and volumes by 1.6% on average. Its competing phases and elements may have used any of our builds. Put on one zero, their energies agreed within 0.13 meV per atom in nine of ten, but about one magnetic run in fifty ended in another state."}, "notes": ["A learned potential took the relaxation's first steps, and DFT finished it. No distortion of lower symmetry was looked for, except any that an order of spins or orbitals brings, so the crystal may be unstable against one.", "The hull is built from a list of measured and predicted phases of these elements, in the same method. Most of those were relaxed by a learned potential and then loosely by DFT, which in a few left the potential's cell as it was.", "In our tests the cohesive energies of 22 transition metals missed by 0.4 eV per atom on average, and a compound carries its elements' errors in proportion.", "The states at the Fermi level are averaged over about 0.1 eV.", "A label such as Cu1 counts that element's sites, in the structure's order.", "The formation energy is relative to fcc Sr (ferromagnetic in r²SCAN, unlike the real metal; the moments lower that metal by about 8 meV per Sr atom), fcc Cu and black As (not its usual form)."], "values": {"formation_energy_eV_per_atom": -0.609, "energy_above_hull_meV_per_atom": 0, "cohesive_energy_eV_per_atom": 3.67, "band_gap_eV": 0.0, "states_at_fermi_level_per_eV_per_atom": 0.33, "unenhanced_sommerfeld_coefficient_mJ_per_K2_per_mol_of_atoms": 0.78, "density_g_per_cm3": 6.51, "volume_Å3_per_atom": 18.59, "magnetic_order": "none", "dimensions_of_bonding": 3, "is_polar": false, "nearest_neighbours_Å": {"Cu–As": 2.45, "Sr–As": 3.25}, "neighbours": {"Sr": "8 As (4 at 3.25 and 4 at 3.34 Å) and 8 Cu (4 at 3.27 and 4 at 3.31 Å) [1 more As at 3.78 Å]", "Cu1": "4 As at 2.52 Å, 4 Cu at 3.04 Å and 4 Sr at 3.27 Å [CuAs₄ tetrahedron, angles 106 to 117°]", "Cu2": "5 As (1 at 2.45 and 4 at 2.49 Å) [distorted CuAs₅ square pyramid]", "As1": "4 Cu at 2.49 Å and 4 Sr at 3.34 Å", "As2": "5 Cu (1 at 2.45 and 4 at 2.52 Å) and 4 Sr at 3.25 Å"}, "lowest_mixture_of_other_formulas": [{"formula": "SrCu3As2", "space_group": "C2/m", "share_of_atoms": 0.72, "formation_energy_eV_per_atom": -0.502, "structure_is_from": "Alexandria"}, {"formula": "SrAs3", "space_group": "C2/m", "share_of_atoms": 0.16, "formation_energy_eV_per_atom": -0.731, "structure_is_from": "the Materials Project"}, {"formula": "SrCuAs", "space_group": "P6_3/mmc", "share_of_atoms": 0.12, "formation_energy_eV_per_atom": -0.944, "structure_is_from": "the Materials Project"}], "energy_above_that_mixture_meV_per_atom": -18}, "measured": ["Measured on SrCu2As2 (I4/mmm): Sommerfeld coefficient 0.44 mJ/(K² mol of atoms) (give or take 0.2, below 3.5 K, by relaxation calorimetry, on a single crystal).", "Measured on SrCu2As2 (I4/mmm): band gap 0 eV (a metal, no gap).", "Measured on Sr(CuAs)2 (I4/mmm): band gap 0 eV (metallic, no gap)."], "structure": {"origin_choice": 2, "cell": {"a": 4.302, "c": 10.045}, "sites": [["Sr", "2c", 0.25, 0.25, 0.2453], ["Cu", "2a", 0.75, 0.25, 0], ["Cu", "2c", 0.25, 0.25, 0.6252], ["As", "2b", 0.75, 0.25, 0.5], ["As", "2c", 0.25, 0.25, 0.8689]], "relaxed_in": "r²SCAN", "before_relaxation": {"source": "a calculated one from the Open Quantum Materials Database", "space_group": "P4/nmm", "origin_choice": 2, "cell": {"a": 4.325, "c": 10.136}, "sites": [["Sr", "2c", 0.25, 0.25, 0.2458], ["Cu", "2a", 0.75, 0.25, 0], ["Cu", "2c", 0.25, 0.25, 0.6265], ["As", "2b", 0.75, 0.25, 0.5], ["As", "2c", 0.25, 0.25, 0.8691]]}}, "notes_on_the_results": {"notes": ["Through its 8 As, Sr shares faces with 4 Sr and 5 Cu, edges with 4 Sr and 4 Cu, and corners with 4 Sr and 12 Cu. Through its 4 As, Cu1 shares edges with 4 Sr and 4 Cu, and corners with 8 Sr and 8 Cu (Cu–As–Cu 117 to 121°). Through its 5 As, Cu2 shares faces with 5 Sr, edges with 4 Cu, and corners with 4 Sr and 8 Cu (Cu–As–Cu 119 to 121°).", "Another structure of this formula, one from the Materials Project in space group I4/mmm, lies 11 meV per atom above the crystal.", "The relaxed crystal is itself among the listed phases, one built by analogy with a form of SrCu₂Sb₂.", "No lower state came from starting with parallel spins."]}, "run_times": {"relaxation_and_ground_state": ["The learned potential PET-MAD, first guess at the structure, which DFT may not use (10 atoms): 12 s on 4 vCPUs (AMD EPYC).", "r²SCAN single point, 5 runs (10 atoms): from 9 s (64 k-points, spin-polarised) to 17 s (486 k-points) on 4 vCPUs (AMD EPYC), summing to 62 s.", "r²SCAN relaxation (10 atoms, 196 k-points, 5 steps): 16 s on 4 vCPUs (AMD EPYC).", "r²SCAN single point with band energies (10 atoms, 256 k-points, bands at 126 k-points): 14 s on 16 vCPUs (AMD EPYC).", "Together these used 9.7 vCPU-minutes."]}}